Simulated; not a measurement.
{"formula": "GdPtAs", "space_group": "P6_3/mmc", "property": "orbital make-up of the electronic states", "method": {"name": "r²SCAN, with Löwdin's projections of the states", "program": "our DFT code", "known_error": "In our tests on 61 crystals, our DFT code and VASP agreed within 0.05 eV on a centre and 1 point on a share nine times in ten, but another choice of orbitals often changes a share by 10 to 60% of itself, and typically moves a centre by 0.1 eV, or by 0.3 for an early metal's d and 0.7 for a metal's p."}, "notes": ["Our DFT code projects the states on free atoms' orbitals, made orthogonal by Löwdin's method, and our own script averages over energy, so counts and shares are approximate.", "A shell's centre is the mean energy of the middle 80% of its filled states, over all its element's atoms, and its marks are the means around their 10% and 90% points. Its count includes its share of the bonds, so a formally empty shell has one too.", "r²SCAN puts Gd's filled 4f states about 3 eV too high, and its empty ones too low.", "Energies are from the Fermi level, and states are counted down to −12 eV, or −17 for Gd 5d, As 4s and As 4p. A shell may have gaps between its marks, so its centre is a mean and needn't be a level. Weight in a distant band can pull a mark far out, and the centre too.", "Densities of states are of both spins, and are converged to about 5%, except beside narrow peaks and in dips. Those at the Fermi level are averaged over about 0.1 eV, so beside a steep edge they take in its tail.", "The rest of the states lies in shells that aren't named, such as most elements' outer s, or in no orbital, as between the atoms. Most metals' empty p shells aren't projected on, so their neighbours' counts and shares take in part of that weight.", "The d shell of Gd is wide enough to take in part of the neighbours' states, so its weight in the filled states and at the Fermi level can be too high.", "These states are calculated without spin–orbit coupling, which would split Gd 4f and Pt 5d.", "The remaining notes are on the crystal's structure and ground state.", "r²SCAN can choose the wrong magnetic order in a metal."], "values": {"filled_shells": {"Gd 5d": {"electrons_per_atom": 2.0, "centre_eV": -3.21, "lower_mark_eV": null, "upper_mark_eV": -0.7}, "Gd 4f": {"electrons_per_atom": 7.1, "centre_eV": -5.58, "lower_mark_eV": -5.7, "upper_mark_eV": -5.4}, "Pt 5d": {"electrons_per_atom": 8.9, "centre_eV": -3.68, "lower_mark_eV": -5.5, "upper_mark_eV": -1.7}, "As 4s": {"electrons_per_atom": 1.5, "centre_eV": -11.9, "lower_mark_eV": -12.4, "upper_mark_eV": -6.9}, "As 4p": {"electrons_per_atom": 3.8, "centre_eV": -3.84, "lower_mark_eV": -6.3, "upper_mark_eV": -1.0}}, "states_at_the_fermi_level_per_eV_per_atom": 0.19, "mean_states_per_eV_per_atom_in_ranges_from_the_fermi_level": {"−1.5 to 0 eV": 0.54, "−0.3 to 0 eV": 0.21, "0 to 0.3 eV": 0.2, "0 to 1.5 eV": 1.01}, "shares_at_the_fermi_level_percent": {"Gd 5d": 49, "As 4p": 17, "Pt 5d": 15, "Gd 4f": 3, "As 4s": 2, "the rest": 14}, "states_at_the_fermi_level_per_eV_per_atom_of_its_element": {"Gd 5d": 0.28, "Gd 4f": 0.018, "Pt 5d": 0.087, "As 4s": 0.009, "As 4p": 0.094}}, "structure": {"cell": {"a": 4.285, "c": 15.554}, "sites": [["Gd", "2a", 0, 0, 0], ["Gd", "2b", 0, 0, 0.25], ["Pt", "4f", "1/3", "2/3", 0.133], ["As", "4f", "1/3", "2/3", 0.618]], "relaxed_in": "r²SCAN", "starting_structure": "a calculated one from the Open Quantum Materials Database"}, "ground_state": {"method": "r²SCAN", "program": "our DFT code", "energy_above_hull_meV_per_atom": 0, "magnetic_order": "ferromagnetic"}, "notes_on_the_results": {"notes": ["Part of Gd 5d lies far down, among the s bands, which pull its lower mark down to −8.8 eV, so that isn't given as a value.", "Within 1.5 eV of the Fermi level the density of states, per eV and atom and averaged over about 0.1 eV, is highest (5.38) at +1.45 eV. Within 1.5 eV of the Fermi level it is lowest (0.18) at +0.05 eV."]}, "run_times": {"this_property": ["Our DFT code, r²SCAN single point with density of states (12 atoms, 300 k-points, 1,620-point k-mesh for the density of states, spin-polarised): 66 s on 16 vCPUs (AMD EPYC)."]}}